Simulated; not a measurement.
{"formula": "MnSb2F8", "space_group": "C2/m", "property": "infrared spectrum", "method": {"name": "r²SCAN+U+rVV10 (U = 1.7 eV on Mn), from the harmonic vibrations at Γ and the Born charges, with those charges from Berry phases, and with the electronic permittivity in HSE06", "program": "dft", "known_error": "In our tests of r²SCAN on 200 measured infrared and Raman lines of 41 crystals, half of the frequencies were within 1.6% and nine in ten within 7%, soft ones worst, but no intensity was compared with a measurement; none of those tests was on a magnet."}, "notes": ["By symmetry, the optical modes are 9Ag + 6Bg, seen in Raman spectra alone; and 6Au + 9Bu, seen in infrared spectra alone.", "Only a few kinds of bond are examined in naming a mode's motion, so it may also stretch others.", "The magnetic order has less symmetry than the atoms, and the modes are averaged over its domains, so any splitting that it causes is left out.", "The lines are at their harmonic, transverse frequencies. Stability away from Γ wasn't calculated. Intensities are areas, averaged over directions and for a mole of the formula as it's written. A relative one has the largest as 100, and is null where symmetry forbids the line. Brackets give the direction of the field that is absorbed. Only the main shares of the kinetic energy are given.", "The values leave out spin–orbit coupling.", "The remaining notes are on the crystal's structure and ground state.", "In our tests on five chlorides and bromides, the gap in r²SCAN with a U was up to 1.5 eV too narrow. We have tested no fluoride, whose gap may be several eV too narrow.", "r²SCAN+U+rVV10 can choose the wrong magnetic order, or give one to a crystal that really has none."], "caution": "Some of these results are doubtful; see the notes after them.", "structure": {"cell": {"a": 9.373, "b": 7.026, "c": 5.111, "beta": 107.07}, "sites": [["Mn", "2a", 0, 0, 0], ["Sb", "4i", 0.3379, 0, 0.6839], ["F", "4i", 0.133, 0, 0.7199], ["F", "4i", 0.3907, 0, 0.0896], ["F", "8j", 0.1479, 0.2032, 0.2343]], "relaxed_in": "r²SCAN+U+rVV10 (U = 1.7 eV on Mn)", "starting_structure": "a calculated one from the Alexandria database"}, "values": {"infrared_active_lines": 15, "strongest_line_cm-1": 320, "its_intensity_km_per_mol": 959, "total_intensity_km_per_mol": 3957, "highest_polar_longitudinal_frequency_cm-1": 596, "lines": [{"frequency_cm-1": 69, "symmetry": "Bg", "relative_intensity": null, "raman_active": true, "kinetic_energy": "F 94%"}, {"frequency_cm-1": 87, "symmetry": "Au (∥ b)", "relative_intensity": 8, "raman_active": false, "kinetic_energy": "F 86%"}, {"frequency_cm-1": 95, "symmetry": "Au (∥ b)", "relative_intensity": 18, "raman_active": false, "kinetic_energy": "F 87%"}, {"frequency_cm-1": 106, "symmetry": "Ag", "relative_intensity": null, "raman_active": true, "kinetic_energy": "Sb 69%, F 31%"}, {"frequency_cm-1": 111, "symmetry": "Bg", "relative_intensity": null, "raman_active": true, "kinetic_energy": "F 73%, Sb 27%"}, {"frequency_cm-1": 113, "symmetry": "Bu (⊥ b)", "relative_intensity": 34, "raman_active": false, "kinetic_energy": "F 59%, Mn 22%, Sb 19%"}, {"frequency_cm-1": 117, "symmetry": "Ag", "relative_intensity": null, "raman_active": true, "kinetic_energy": "Sb 67%, F 33%"}, {"frequency_cm-1": 128, "symmetry": "Bg", "relative_intensity": null, "raman_active": true, "kinetic_energy": "F 72%, Sb 28%"}, {"frequency_cm-1": 137, "symmetry": "Bu (⊥ b)", "relative_intensity": 1, "raman_active": false, "kinetic_energy": "F 56%, Mn 27%, Sb 16%"}, {"frequency_cm-1": 169, "symmetry": "Ag", "relative_intensity": null, "raman_active": true, "kinetic_energy": "F 81%, Sb 19%"}, {"frequency_cm-1": 179, "symmetry": "Bu (⊥ b)", "relative_intensity": 21, "raman_active": false, "kinetic_energy": "F 67%, Mn 28%"}, {"frequency_cm-1": 189, "symmetry": "Au (∥ b)", "relative_intensity": 19, "raman_active": false, "kinetic_energy": "F 85%"}, {"frequency_cm-1": 215, "symmetry": "Ag", "relative_intensity": null, "raman_active": true, "kinetic_energy": "F 99%"}, {"frequency_cm-1": 231, "symmetry": "Bu (⊥ b)", "relative_intensity": 17, "raman_active": false, "kinetic_energy": "F 38%, Mn 38%, Sb 24%"}, {"frequency_cm-1": 233, "symmetry": "Bg", "relative_intensity": null, "raman_active": true, "kinetic_energy": "F 94%"}, {"frequency_cm-1": 240, "symmetry": "Au (∥ b)", "relative_intensity": 36, "raman_active": false, "kinetic_energy": "Mn 39%, F 32%, Sb 29%", "motion": "stretches Sb–F"}, {"frequency_cm-1": 248, "symmetry": "Ag", "relative_intensity": null, "raman_active": true, "kinetic_energy": "F 78%, Sb 22%"}, {"frequency_cm-1": 262, "symmetry": "Bg", "relative_intensity": null, "raman_active": true, "kinetic_energy": "F 87%"}, {"frequency_cm-1": 269, "symmetry": "Bu (⊥ b)", "relative_intensity": 15, "raman_active": false, "kinetic_energy": "F 86%"}, {"frequency_cm-1": 273, "symmetry": "Bu (⊥ b)", "relative_intensity": 13, "raman_active": false, "kinetic_energy": "F 51%, Mn 45%", "motion": "stretches Mn–F"}, {"frequency_cm-1": 274, "symmetry": "Au (∥ b)", "relative_intensity": 0, "raman_active": false, "kinetic_energy": "F 93%"}, {"frequency_cm-1": 302, "symmetry": "Bg", "relative_intensity": null, "raman_active": true, "kinetic_energy": "F 80%, Sb 20%", "motion": "stretches Sb–F"}, {"frequency_cm-1": 320, "symmetry": "Au (∥ b)", "relative_intensity": 100, "raman_active": false, "kinetic_energy": "F 83%, Mn 15%", "motion": "stretches Mn–F"}, {"frequency_cm-1": 339, "symmetry": "Ag", "relative_intensity": null, "raman_active": true, "kinetic_energy": "F 100%"}, {"frequency_cm-1": 419, "symmetry": "Bu (⊥ b)", "relative_intensity": 7, "raman_active": false, "kinetic_energy": "F 95%", "motion": "stretches Sb–F"}, {"frequency_cm-1": 420, "symmetry": "Ag", "relative_intensity": null, "raman_active": true, "kinetic_energy": "F 97%", "motion": "stretches Sb–F and Mn–F"}, {"frequency_cm-1": 446, "symmetry": "Bu (⊥ b)", "relative_intensity": 62, "raman_active": false, "kinetic_energy": "F 93%", "motion": "stretches Sb–F"}, {"frequency_cm-1": 470, "symmetry": "Ag", "relative_intensity": null, "raman_active": true, "kinetic_energy": "F 90%", "motion": "stretches Sb–F"}, {"frequency_cm-1": 522, "symmetry": "Bu (⊥ b)", "relative_intensity": 60, "raman_active": false, "kinetic_energy": "F 88%", "motion": "stretches Sb–F"}, {"frequency_cm-1": 536, "symmetry": "Ag", "relative_intensity": null, "raman_active": true, "kinetic_energy": "F 92%", "motion": "stretches Sb–F"}]}, "ground_state": {"method": "r²SCAN+U+rVV10", "program": "dft", "energy_above_hull_meV_per_atom": 12, "magnetic_order": "antiferromagnetic"}, "notes_on_the_results": {"notes": ["Those differ slightly, which adds to the error of any difference between the runs, and can by itself fail a check.", "The field's k-mesh was a little too coarse. So HSE06's response is corrected by half of the change that PBEsol+U shows from that mesh to a converged one, since HSE06's electronic permittivity changed by about that share in our tests. Uncorrected, the mean electronic permittivity is 2.69. In our tests HSE06's electronic permittivity was 5% below the measured one in MnO, and 7 to 25% below PBEsol+U's in four oxides.", "The Born charges, as means over directions and each element's atoms, are 2.65 for Mn, 3.86 for Sb and −1.30 for F. A line's dipole needn't follow from the mean Born charges, since their principal values run from 3.00 to 4.54 for Sb and from −2.46 to −0.53 for F."]}, "run_times": {"this_property": ["r²SCAN+U+rVV10 finite-difference Γ-point phonons with their ground state (22 atoms, 32 k-points, spin-polarised): 9.0 min on 16 vCPUs (Intel Xeon).", "r²SCAN+U+rVV10 single point with Berry-phase polarisation, 34 runs (22 atoms, 40 k-points, spin-polarised): 12 to 41 s each on 16 vCPUs, summing to 15 min.", "HSE06 single point (22 atoms, 12 k-points, spin-polarised): 27 s on 16 vCPUs (Intel Xeon).", "HSE06 DFPT permittivity and Born charges with their ground state (22 atoms, 12 k-points, spin-polarised): 13 min on 32 vCPUs (Intel Xeon).", "PBEsol+U single point (22 atoms, 32 k-points, spin-polarised): 16 s on 4 vCPUs (Intel Xeon).", "PBEsol+U single point (22 atoms, 144 k-points, spin-polarised): 26 s on 16 vCPUs (Intel Xeon).", "PBEsol+U single point with band energies, 3 runs (22 atoms, 144 k-points, spin-polarised): from 28 s (bands at 15 k-points) to 57 s (bands at 125 k-points) on 16 vCPUs (Intel Xeon), summing to 2.0 min.", "PBEsol+U DFPT permittivity and Born charges with their ground state (22 atoms, 12 k-points, spin-polarised): 99 s on 16 vCPUs (Intel Xeon).", "PBEsol+U DFPT permittivity and Born charges with their ground state (22 atoms, 32 k-points, further k-points of its own for the field's response, spin-polarised): 44 s on 16 vCPUs (Intel Xeon).", "Together these used 15 vCPU-hours."]}}